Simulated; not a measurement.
{"formula": "V2Fe3Ge", "space_group": "P6_3/mmc", "property": "altermagnetism and spin splitting", "method": {"name": "r²SCAN", "program": "dft", "known_error": "Its classing of a given order agreed with a second analysis for all 137 antiferromagnets in our tests, so it is as sure as the calculated order and structure."}, "notes": ["The remaining notes are on the crystal's structure and ground state.", "r²SCAN puts the magnetic metals Cr, Fe and Co too low in energy beside many of their compounds, so one that has been made can seem unstable, most of all where that element is among its competing phases.", "r²SCAN can give a metal moments that are too large, or that the real one lacks, and can choose the wrong order.", "r²SCAN's large moments on V made several metals' volumes over 5% too large in our tests."], "values": {"is_altermagnet": false, "largest_spin_moment_within_a_sphere_μB": 2.48}, "structure": {"cell": {"a": 4.737, "c": 7.975}, "sites": [["V", "4f", "1/3", "2/3", 0.0661], ["Fe", "6h", 0.8282, 0.6564, 0.25], ["Ge", "2a", 0, 0, 0]], "relaxed_in": "r²SCAN", "starting_structure": "a calculated one from the Alexandria database"}, "ground_state": {"method": "r²SCAN", "program": "dft", "energy_above_hull_meV_per_atom": 121, "magnetic_order": "antiferromagnetic"}, "notes_on_the_results": {"notes": ["In the calculated order, spins are parallel out to 2.44 Å, and opposed in all of the Fe–V pairs at 2.79 Å and in none at 2.85 Å. The real crystal's pattern can be another.", "It isn't an altermagnet, since an inversion takes one spin's atoms to the other's, which makes the two spins' bands the same at every k-point. None of the orders that were searched is one."]}}